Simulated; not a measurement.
{"formula": "Cs4AgI3", "space_group": "Cmmm", "property": "relaxed structure and formation energy", "method": {"name": "r²SCAN+rVV10", "program": "our DFT code"}, "notes": ["A learned potential took the relaxation's first steps, and DFT finished it. No distortion of lower symmetry was looked for, except any that an order of spins or orbitals brings, so the crystal may be unstable against one.", "The values with spin–orbit coupling rest on a further run, with no atom moved. All the others leave it out. In our tests on six compounds, our DFT code and VASP differed by 0.01 eV per atom on average in the coupling's effect on the formation energy.", "The hull is built from a list of measured and predicted phases of these elements, in the same method. Most of those were relaxed by a learned potential and then loosely by DFT, which in a few left the potential's cell as it was.", "In our tests the cohesive energies of 22 transition metals missed by 0.4 eV per atom on average, and a compound carries its elements' errors in proportion.", "A label such as Cs1 counts that element's sites, in the structure's order.", "The formation energy is relative to bcc Cs, fcc Ag and solid I₂.", "Our list of phases has no other structure of this formula, so none was compared.", "r²SCAN+rVV10 puts Cu's and Ag's filled d levels too high, so such a compound's gap is typically 1 to 2 eV too narrow, and can close."], "structure": {"cell": {"a": 10.826, "b": 15.268, "c": 5.387}, "sites": [["Cs", "4g", 0.2535, 0, 0], ["Cs", "4j", 0, 0.2522, 0.5], ["Ag", "2c", 0.5, 0, 0.5], ["I", "2d", 0, 0, 0.5], ["I", "4e", 0.25, 0.25, 0]], "relaxed_in": "r²SCAN+rVV10", "before_relaxation": {"source": "a calculated one from the Alexandria database", "space_group": "Cmmm", "cell": {"a": 11.09, "b": 15.675, "c": 5.53}, "sites": [["Cs", "4g", 0.2505, 0, 0], ["Cs", "4j", 0, 0.251, 0.5], ["Ag", "2c", 0.5, 0, 0.5], ["I", "2d", 0, 0, 0.5], ["I", "4e", 0.25, 0.25, 0]]}}, "values": {"formation_energy_eV_per_atom": -1.257, "energy_above_hull_meV_per_atom": 94, "cohesive_energy_eV_per_atom": 2.59, "band_gap_eV": 2.41, "gap_is_direct": false, "least_direct_gap_eV": 2.42, "density_g_per_cm3": 3.81, "volume_Å3_per_atom": 55.64, "magnetic_order": "none", "formation_energy_with_spin_orbit_eV_per_atom": -1.247, "band_gap_with_spin_orbit_eV": 2.4, "least_direct_gap_with_spin_orbit_eV": 2.42, "dimensions_of_bonding": 3, "is_polar": false, "nearest_neighbours_Å": {"Cs–Ag": 3.78, "Cs–I": 3.82}, "neighbours": {"Cs1": "2 Ag at 3.79 Å and 4 I (2 at 3.82 and 2 at 3.85 Å)", "Cs2": "1 Ag at 3.78 Å and 5 I (4 at 3.82 and 1 at 3.85 Å)", "Ag": "6 Cs (2 at 3.78 and 4 at 3.79 Å) [octahedron]", "I1": "6 Cs at 3.85 Å", "I2": "6 Cs at 3.82 Å"}, "lowest_mixture_of_other_formulas": [{"formula": "CsI", "space_group": "Pm-3m", "share_of_atoms": 0.75, "formation_energy_eV_per_atom": -1.802, "structure_is_from": "the Materials Project"}, {"formula": "Ag", "share_of_atoms": 0.125}, {"formula": "Cs", "share_of_atoms": 0.125}], "energy_above_that_mixture_meV_per_atom": 94}, "notes_on_the_results": {"notes": ["The relaxed crystal is itself among the listed phases, one from Alexandria.", "No moments survive from a start with parallel spins.", "The band gap is indirect, from the zone-boundary point k = (0.5, 0.5, 0.5) to the zone-boundary point k = (0, 0, 0.5). The least direct gap lies at the zone-boundary point k = (0, 0, 0.5). Here k is in the reciprocal axes of the conventional cell."], "on_the_method": {"known_error": "On compounds with a large volume per atom in our tests, it missed measured formation enthalpies by 0.06 eV per atom and volumes by 1.7% on average. Its competing phases and elements may have used any of our builds. Put on one zero, their energies agreed within 0.13 meV per atom in nine of ten, but about one magnetic run in fifty ended in another state."}}, "run_times": {"relaxation_and_ground_state": ["The learned potential PET-MAD, first guess at the structure, which DFT may not use (8 atoms): 10 s on 4 vCPUs (AMD EPYC).", "Our DFT code, r²SCAN+rVV10 single point, 2 runs (8 atoms): 16 s (16 k-points) and 22 s (24 k-points, spin-polarised) on 4 vCPUs (Intel Xeon).", "Our DFT code, r²SCAN+rVV10 relaxation (8 atoms, 24 k-points, 6 steps): 26 s on 4 vCPUs (Intel Xeon).", "Our DFT code, r²SCAN+rVV10 relaxation (8 atoms, 96 k-points, 2 steps): 8 s on 16 vCPUs (Intel Xeon).", "Our DFT code, r²SCAN+rVV10 single point with band energies (8 atoms, 24 k-points, bands at 49 k-points): 15 s on 16 vCPUs (Intel Xeon).", "Our DFT code, r²SCAN+rVV10 single point with band energies, 2 runs (8 atoms, 24 k-points): 15 s (bands at 10 k-points) and 30 s (bands at 38 k-points) on 4 vCPUs (Intel Xeon).", "Our DFT code, r²SCAN+rVV10+SOC single point with band energies (8 atoms, 16 k-points, bands at 9 k-points): 12 s on 16 vCPUs (Intel Xeon).", "Together these used 17 vCPU-minutes."]}}